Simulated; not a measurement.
{"formula": "ScNi7", "space_group": "P-6m2", "property": "electric field gradients and quadrupole couplings", "method": {"name": "r²SCAN", "program": "our DFT code", "known_error": "In our tests on 74 crystals, none a known magnet or with a U, 83 quadrupole couplings lay typically 10% from the measured ones, but small ones can be far off, and in four salts with nearly degenerate d orbitals Fe's Mössbauer splittings were mostly 1.6 to 3 times too large."}, "notes": ["The gradients are for atoms at rest. Vzz is the tensor's principal value of largest size. A coupling is the size of eQVzz/h, for the isotope's tabulated quadrupole moment Q (Stone, IAEA, INDC(NDS)-0833, 2021). A site's number counts its element's sites in the structure's order.", "The gradients are those of the magnetic state, whose order, uneven filling of the orbitals or slight distortion can give a site a gradient or an asymmetry that the structure's symmetry forbids. Where it makes a site's atoms differ, the largest is given. An NQR line leaves out the hyperfine field of that order, which would split it.", "The remaining notes are on the crystal's structure and ground state.", "r²SCAN can give a metal moments that are too large, or that the real one lacks, and can choose the wrong order."], "caution": "Some of these results are doubtful; see the notes after them.", "values": {"sites": {"Sc": {"Vzz_1e21_V_per_m2": -0.83, "asymmetry": 0.0, "Vzz_axis": "along c", "isotope": "45Sc", "quadrupole_coupling_size_MHz": 4.4, "highest_NQR_line_MHz": 0.942}, "Ni1": {"Vzz_1e21_V_per_m2": -0.85, "asymmetry": 0.0, "isotope": "61Ni", "quadrupole_coupling_size_MHz": 3.32, "highest_NQR_line_MHz": 1.66}, "Ni2": {"Vzz_1e21_V_per_m2": 3.2, "asymmetry": 0.14, "isotope": "61Ni", "quadrupole_coupling_size_MHz": 12.5, "highest_NQR_line_MHz": 6.29}, "Ni3": {"Vzz_1e21_V_per_m2": -1.49, "asymmetry": 0.72, "isotope": "61Ni", "quadrupole_coupling_size_MHz": 5.85, "highest_NQR_line_MHz": 3.17}}}, "structure": {"cell": {"a": 5.084, "c": 4.102}, "sites": [["Sc", "1a", 0, 0, 0], ["Ni", "1d", "1/3", "2/3", 0.5], ["Ni", "3j", 0.4979, 0.5021, 0], ["Ni", "3k", 0.8226, 0.1774, 0.5]], "relaxed_in": "r²SCAN", "starting_structure": "a calculated one from the Alexandria database"}, "ground_state": {"method": "r²SCAN", "program": "our DFT code", "energy_above_hull_meV_per_atom": 106, "magnetic_order": "ferromagnetic"}, "notes_on_the_results": {"notes": ["The gradient at Ni1, Ni2 and Ni3 is less sure than the known error says. In our repeats of gradients over 0.3 × 10²¹ V/m² that passed our other checks, our DFT code's and VASP's sizes differed by over a quarter at 17 of 48 sites of Ni and 12 of 44 of Ir, against 4% of all others.", "At Ni1, Ni2 and Ni3, a coarser mesh of k-points may change the gradient by up to a quarter, or by 0.04 × 10²¹ V/m² where it is small."]}, "run_times": {"this_property": ["Our DFT code, r²SCAN single point with electric field gradients, 2 runs (8 atoms, spin-polarised): 89 s (2,704 k-points) and 4.2 min (5,120 k-points) on 16 vCPUs (Intel Xeon)."]}}